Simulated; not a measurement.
{"formula": "BaVTeO6", "space_group": "P-31c", "property": "dielectric response", "method": {"name": "r²SCAN finite displacements for the vibrations and the Born charges, by forces and Berry phases, and HSE06 perturbation theory for the electronic permittivity, at 0 K, in its magnetic order and averaged over that order's domains", "program": "dft", "known_error": "In our tests of this method on magnetic insulators in which HSE06 gave a value, most of them with a U, the electronic permittivity was typically 5% from the measured one (12 crystals, whose mean errors reached 10%), and the static one typically 7% (15, many measured at room temperature, whose mean errors reached 21%)."}, "notes": ["Perturbation theory here doesn't take r²SCAN with spin, so the electronic permittivity is HSE06's, on the same structure.", "The indices and the reflectance, at normal incidence, hold well below the gap and above the vibrations, and the polarisability is by Clausius and Mossotti's relation. A single permittivity is a mean over directions, and the single index and the reflectance follow from the mean electronic permittivity. The principal indices are listed lowest first, and the birefringence is their spread.", "Tensors have x along a and y in the plane of a and b, and a Born tensor is that of the atom at its site's listed position, with a row for each direction of the field.", "The listed frequencies are harmonic, at Γ and transverse, with each degenerate set given once. Stability away from Γ wasn't calculated.", "The values leave out spin–orbit coupling.", "The remaining notes are on the crystal's structure and ground state.", "r²SCAN can choose the wrong magnetic order, or give one to a crystal that really has none."], "caution": "Some of these results are doubtful; see the notes after them.", "values": {"static_permittivity": 11.7, "electronic_permittivity": 3.64, "ionic_permittivity": 8.1, "refractive_index": 1.91, "principal_refractive_indices": [1.742, 1.986, 1.986], "birefringence": 0.244, "reflectance_below_the_gap": 0.097, "electronic_polarisability_Å3_per_formula_unit": 15.0, "static_permittivity_tensor": [[13.5, 0, 0], [0, 13.5, 0], [0, 0, 8.15]], "electronic_permittivity_tensor": [[3.94, 0, 0], [0, 3.94, 0], [0, 0, 3.03]], "born_charges_e": [{"site": "Ba", "mean": 2.9, "tensor": [[2.56, 0.05, 0], [-0.05, 2.56, 0], [0, 0, 3.59]]}, {"site": "V", "mean": 4.01, "tensor": [[4.64, 0, 0], [0, 4.64, 0], [0, 0, 2.73]]}, {"site": "Te", "mean": 4.86, "tensor": [[6.02, 0, 0], [0, 6.02, 0], [0, 0, 2.53]]}, {"site": "O", "mean": -1.96, "tensor": [[-2.68, -0.49, 0.63], [-0.38, -1.73, -0.17], [0.43, -0.34, -1.48]]}], "infrared_active_frequencies_cm-1": [72, 90, 111, 171, 187, 247, 306, 355, 411, 488, 558, 578, 632, 679], "permittivity_that_each_adds": [0.0, 2.1, 1.24, 0.02, 0.21, 0.12, 0.28, 2.04, 0.94, 0.55, 0.22, 0.06, 0.27, 0.05], "other_optical_frequencies_cm-1": [59, 95, 142, 171, 198, 243, 255, 257, 311, 356, 419, 492, 567, 582, 636, 638, 685, 688, 688, 719], "highest_polar_longitudinal_frequency_cm-1": 723}, "structure": {"cell": {"a": 5.203, "c": 11.444}, "sites": [["Ba", "2b", 0, 0, 0], ["V", "2c", "1/3", "2/3", 0.25], ["Te", "2d", "2/3", "1/3", 0.25], ["O", "12i", -0.0002, 0.3983, 0.654]], "relaxed_in": "r²SCAN", "starting_structure": "a calculated one from the Alexandria database"}, "ground_state": {"method": "r²SCAN", "program": "dft", "energy_above_hull_meV_per_atom": 55, "magnetic_order": "antiferromagnetic"}, "notes_on_the_results": {"notes": ["Of the 8.10 that the ions add to the mean permittivity, 2.10 comes from the vibration at 90 cm⁻¹ (kinetic energy 66% Ba, 16% Te and 12% O), 2.04 from that at 355 cm⁻¹ (51% O and 49% V) and 1.24 from that at 111 cm⁻¹ (59% Ba, 26% O and 11% Te). The polar vibrations' mean frequency, weighted by what each adds and taken over inverse squares, is 143 cm⁻¹.", "The lowest optical vibration's kinetic energy is 47% Te, 35% O and 18% V, and the highest one's 68% O, 19% V and 13% Te.", "Where the gap without exact exchange is narrow or closed, as it is here, HSE06's electronic permittivity can be far off.", "The structure's symmetry forbids piezoelectricity.", "For comparison, the crystal was relaxed again and calculated wholly in PBEsol, with a U of 2.4 eV on V. Its volume there is 0.9% smaller. Its gap on the k-mesh is then 1.50 eV. That gives a mean electronic permittivity of 4.32 and a static one of 12.9, with the lowest vibration at 59 cm⁻¹. That relaxation, and any run in PBEsol with phonons or Berry phases, count in this record's times, but not in its values.", "The remaining notes are on the crystal's structure and ground state.", "Without a U, the gap in r²SCAN of a compound with moments on an open d shell can be several times too narrow."]}, "run_times": {"this_property": ["r²SCAN finite-difference Γ-point phonons with their ground state (36 atoms, 54 k-points, spin-polarised): 17 min on 16 vCPUs (AMD EPYC).", "r²SCAN single point with Berry-phase polarisation, 28 runs (36 atoms, 112 k-points, spin-polarised): 42 s to 3.9 min each on 16 vCPUs, summing to 69 min.", "HSE06 single point (36 atoms, 16 k-points, spin-polarised): 91 s on 16 vCPUs (AMD EPYC).", "HSE06 DFPT permittivity and Born charges with their ground state (36 atoms, 16 k-points, further k-points of its own for the field's response, spin-polarised): 8.7 min on 32 vCPUs (AMD EPYC).", "PBEsol+U single point, 3 runs (36 atoms, spin-polarised): from 13 s (24 k-points) to 21 s (72 k-points) on 16 vCPUs (AMD EPYC), summing to 49 s.", "PBEsol+U search for the lowest filling of the orbitals (36 atoms, 6 k-points, spin-polarised, light settings): 92 s on 4 vCPUs (AMD EPYC).", "PBEsol+U relaxation (36 atoms, 24 k-points, spin-polarised, 6 steps): 23 s on 16 vCPUs (AMD EPYC).", "PBEsol+U single point with band energies, 2 runs (36 atoms, 72 k-points, spin-polarised): 35 s (bands at 33 k-points) and 42 s (bands at 54 k-points) on 16 vCPUs (AMD EPYC).", "PBEsol+U DFPT Γ-point phonons, permittivity and Born charges with their ground state (36 atoms, 36 k-points, further k-points of its own for the field's response, spin-polarised): 6.9 min on 16 vCPUs (AMD EPYC).", "Together these used 31 vCPU-hours."]}}